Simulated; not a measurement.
{"material": "amorphous Si₀.₉Ta₀.₁O₁.₄₉N₀.₃₇ on GaN", "family": "amorphous insulators on GaN and silicon carbide", "design": {"channel": "GaN", "host": "Si", "guest": "Ta", "share": 0.1, "nitrogen": 0.2}, "what": "one cell of amorphous Si₀.₉Ta₀.₁O₁.₄₉N₀.₃₇", "formula": "Ta4N14O61Si36", "method": "Quenched from the melt with the learned potential PET-MAD, which also gave the vibrations, and relaxed with its cell in r²SCAN (our DFT code). The gap with vibrations is from one snapshot, so its difference from the gap at rest is noisy. A gap is at Γ. It passes over one filled level for every 20 anions, and up to as many empty ones that are spread over fewer than ten atoms. The optical permittivity is from r²SCAN in VASP.", "check_against_measurements": {"summary": "Barriers for holes were compared with 18 photoemission values from three groups, mostly of simple oxides on GaN. A change of insulator within one group's values was 0.63 eV off, against 1.03 eV for predicting no change, but among the metal oxides alone it was hardly better than predicting no change. Barriers for electrons failed the same check (1.6 eV off, no better than no change), and oxynitrides, the interface's own dipole and the other properties are unchecked.", "properties": {"barrier for holes": {"bar": "missed, with an error in a change of 0.63 eV, where 0.5 was allowed and predicting no change gives 1.03", "least_change_taken_as_resolved": "0.65 eV"}}, "failed": {"barrier for electrons": "an error in a change of 1.63 eV, against a bar of 0.50 and 1.60 for predicting no change"}}, "known_limit": "Against 12 measured cases on GaN and SiC, ten of this method's conduction edges were within about 0.8 eV, as often high as low. MgO's was about 3 eV too low, and that of an oxide of Al and Ti 1.5 eV too high. So a change in the barrier for electrons between insulators was no better than predicting none.", "caveats": ["By our own rule, a cell is partly crystallised if its cations' strongest Bragg peak is over half a perfect crystal's. Glassy ones have 0.15 to 0.4 of it, and some lie between.", "The hybrid's gaps of these glasses can miss those of real films by about 2 eV either way. Silica's is 9.9 eV against a measured 8.9 (Afanas'ev and Stesmans, 2000), and MgO's barriers on GaN are 2.3 eV for holes and 0.1 for electrons, against a measured 1.2 and 2.8 (Supardan and colleagues, 2019)."], "quench_ps": 13.8, "partly_crystallised": false, "density_g_cm3": 2.799, "optical_permittivity_zz": 2.437, "gap_ev": {"r2scan": 4.799, "hse06": 5.774, "dielectric_dependent_pbe0": 7.97, "dielectric_dependent_pbe0_with_vibrations": 7.535}, "cations": {"Si": {"anions_around": 4.0, "median_bond_angstrom": 1.636}, "Ta": {"anions_around": 4.75, "median_bond_angstrom": 1.923}}, "largest_force_left_ev_angstrom": 0.051, "structure_from_learned_potential": {"lattice_angstrom": [[11.971, 0.0, 0.0], [0.0, 11.971, 0.0], [0.0, 0.0, 11.971]], "sites_fractional": [["N", 0.3002, 0.9211, 0.5399], ["Si", 0.7958, 0.6699, 0.6932], ["N", 0.5965, 0.4578, 0.8847], ["O", 0.7264, 0.5556, 0.7141], ["Si", 0.8945, 0.3274, 0.6177], ["O", 0.2086, 0.6101, 0.0154], ["Ta", 0.6131, 0.917, 0.0751], ["O", 0.588, 0.0457, 0.9834], ["Si", 0.6946, 0.7601, 0.9074], ["O", 0.3946, 0.3921, 0.5366], ["O", 0.3318, 0.0613, 0.8856], ["Si", 0.6018, 0.7686, 0.3056], ["O", 0.3578, 0.4507, 0.1144], ["Si", 0.2912, 0.1124, 0.0054], ["O", 0.4671, 0.8633, 0.0919], ["O", 0.3993, 0.1158, 0.0845], ["Si", 0.2887, 0.7317, 0.0016], ["Si", 0.5912, 0.1422, 0.4779], ["N", 0.9869, 0.2187, 0.6406], ["Ta", 0.0363, 0.8133, 0.3138], ["N", 0.1146, 0.9092, 0.3925], ["N", 0.3924, 0.335, 0.7855], ["O", 0.1928, 0.0483, 0.0732], ["O", 0.9103, 0.4594, 0.8338], ["O", 0.6907, 0.6376, 0.9669], ["Si", 0.299, 0.8475, 0.6643], ["O", 0.7528, 0.76, 0.7854], ["O", 0.0762, 0.4623, 0.4058], ["Si", 0.3892, 0.8118, 0.1936], ["O", 0.7805, 0.3124, 0.6883], ["O", 0.1483, 0.5604, 0.5771], ["Si", 0.1608, 0.5506, 0.3435], ["N", 0.1705, 0.3237, 0.5658], ["O", 0.6048, 0.2237, 0.5854], ["O", 0.6925, 0.2325, 0.0739], ["O", 0.0683, 0.8739, 0.1699], ["O", 0.8344, 0.29, 0.2209], ["Si", 0.8094, 0.3018, 0.0779], ["Si", 0.1446, 0.5223, 0.9264], ["N", 0.9195, 0.2783, 0.9966], ["O", 0.4707, 0.4533, 0.3322], ["Si", 0.5809, 0.506, 0.2673], ["Si", 0.5229, 0.3345, 0.8581], ["O", 0.3699, 0.7018, 0.896], ["Si", 0.9985, 0.1324, 0.5253], ["Si", 0.405, 0.4239, 0.6687], ["Ta", 0.764, 0.3126, 0.3547], ["O", 0.254, 0.2366, 0.9631], ["O", 0.6068, 0.036, 0.1911], ["O", 0.814, 0.9027, 0.5668], ["O", 0.3264, 0.5308, 0.6973], ["Si", 0.6036, 0.5312, 0.7624], ["O", 0.0372, 0.4829, 0.9954], ["O", 0.108, 0.6744, 0.344], ["Si", 0.3606, 0.4225, 0.4083], ["Si", 0.0913, 0.4438, 0.5409], ["O", 0.785, 0.6965, 0.5618], ["O", 0.2842, 0.5353, 0.4006], ["O", 0.1828, 0.5231, 0.2129], ["O", 0.2828, 0.893, 0.2097], ["Si", 0.4751, 0.3835, 0.105], ["Si", 0.2825, 0.5614, 0.1314], ["O", 0.0691, 0.024, 0.5649], ["Si", 0.2106, 0.6006, 0.6893], ["Si", 0.9198, 0.4141, 0.9633], ["N", 0.7934, 0.4455, 0.0385], ["N", 0.9762, 0.4443, 0.6278], ["O", 0.5384, 0.451, 0.6747], ["O", 0.2541, 0.4449, 0.9236], ["O", 0.1505, 0.3314, 0.7885], ["O", 0.469, 0.8035, 0.3035], ["O", 0.7389, 0.8546, 0.9922], ["O", 0.486, 0.3058, 0.9881], ["Si", 0.1958, 0.2393, 0.4489], ["Si", 0.178, 0.9853, 0.4888], ["N", 0.215, 0.8423, 0.9947], ["O", 0.6881, 0.4424, 0.3276], ["O", 0.8891, 0.7987, 0.3832], ["O", 0.8713, 0.1005, 0.4914], ["O", 0.8517, 0.33, 0.4835], ["Si", 0.2854, 0.0543, 0.761], ["O", 0.3865, 0.0798, 0.67], ["Si", 0.2666, 0.3263, 0.8636], ["Si", 0.4691, 0.7493, 0.8177], ["O", 0.4236, 0.8256, 0.716], ["Si", 0.1221, 0.2513, 0.6836], ["N", 0.251, 0.1112, 0.4729], ["Si", 0.9829, 0.5301, 0.7453], ["O", 0.9257, 0.6491, 0.7188], ["O", 0.5652, 0.8092, 0.8944], ["N", 0.3471, 0.6873, 0.1338], ["O", 0.6457, 0.2128, 0.3736], ["Si", 0.3639, 0.0536, 0.5376], ["O", 0.7488, 0.0946, 0.6829], ["O", 0.6693, 0.8065, 0.4165], ["Si", 0.1875, 0.915, 0.1076], ["O", 0.536, 0.6472, 0.762], ["O", 0.6067, 0.2402, 0.8043], ["O", 0.6621, 0.8201, 0.1978], ["N", 0.1157, 0.5686, 0.7946], ["Ta", 0.5549, 0.1528, 0.1012], ["O", 0.0635, 0.1979, 0.4211], ["N", 0.5783, 0.4835, 0.1229], ["Si", 0.6846, 0.2162, 0.6962], ["O", 0.1889, 0.1412, 0.7233], ["O", 0.2336, 0.9308, 0.748], ["Si", 0.7784, 0.0313, 0.565], ["O", 0.234, 0.7301, 0.6659], ["O", 0.4677, 0.0957, 0.4622], ["O", 0.667, 0.0333, 0.4903], ["Si", 0.6694, 0.5066, 0.0062], ["O", 0.6012, 0.6332, 0.2999], ["O", 0.2794, 0.3166, 0.3699], ["Si", 0.7904, 0.8017, 0.4772], ["O", 0.4986, 0.2825, 0.1904]]}, "structure_after_r2scan": {"lattice_angstrom": [[11.851, -0.151, 0.253], [-0.151, 12.252, 0.443], [0.253, 0.443, 11.9]], "sites_fractional": [["N", 0.2938, 0.9332, 0.5329], ["Si", 0.8098, 0.6697, 0.6936], ["N", 0.5944, 0.4592, 0.8836], ["O", 0.7378, 0.556, 0.7174], ["Si", 0.8965, 0.3222, 0.6262], ["O", 0.2209, 0.601, 0.004], ["Ta", 0.6254, 0.9258, 0.0797], ["O", 0.609, 0.0619, 0.997], ["Si", 0.6923, 0.7603, 0.8994], ["O", 0.3924, 0.4036, 0.5413], ["O", 0.3314, 0.0545, 0.8804], ["Si", 0.6056, 0.7641, 0.3037], ["O", 0.3509, 0.4452, 0.123], ["Si", 0.2944, 0.0991, 0.0018], ["O", 0.4833, 0.8601, 0.0817], ["O", 0.4018, 0.1021, 0.0791], ["Si", 0.2956, 0.7266, 0.9872], ["Si", 0.5854, 0.1573, 0.485], ["N", 0.9831, 0.2111, 0.648], ["Ta", 0.0376, 0.8146, 0.3221], ["N", 0.1155, 0.9166, 0.3861], ["N", 0.391, 0.3425, 0.7922], ["O", 0.1943, 0.0281, 0.0708], ["O", 0.9079, 0.4651, 0.8374], ["O", 0.6782, 0.6387, 0.9657], ["Si", 0.3005, 0.8477, 0.6531], ["O", 0.7753, 0.7533, 0.7881], ["O", 0.0821, 0.4642, 0.4124], ["Si", 0.3968, 0.7964, 0.1813], ["O", 0.7787, 0.3029, 0.6988], ["O", 0.1629, 0.5514, 0.5763], ["Si", 0.164, 0.5597, 0.3464], ["N", 0.1717, 0.3171, 0.5685], ["O", 0.5987, 0.2284, 0.5938], ["O", 0.6882, 0.2372, 0.1029], ["O", 0.0675, 0.8589, 0.1691], ["O", 0.8431, 0.3006, 0.2306], ["Si", 0.8064, 0.3069, 0.0911], ["Si", 0.1437, 0.5181, 0.9282], ["N", 0.9175, 0.2885, 0.0079], ["O", 0.4781, 0.454, 0.3342], ["Si", 0.588, 0.509, 0.2621], ["Si", 0.5192, 0.3379, 0.8655], ["O", 0.3734, 0.7053, 0.8759], ["Si", 0.9908, 0.1346, 0.5312], ["Si", 0.4103, 0.4319, 0.6707], ["Ta", 0.7718, 0.3279, 0.3629], ["O", 0.2556, 0.2216, 0.9651], ["O", 0.5913, 0.0296, 0.2064], ["O", 0.7893, 0.9077, 0.5664], ["O", 0.3389, 0.5402, 0.6963], ["Si", 0.6083, 0.5328, 0.7563], ["O", 0.0287, 0.4948, 0.0012], ["O", 0.11, 0.6782, 0.3571], ["Si", 0.3618, 0.4305, 0.4104], ["Si", 0.1003, 0.4383, 0.5473], ["O", 0.7891, 0.7047, 0.5642], ["O", 0.2923, 0.5434, 0.3903], ["O", 0.1778, 0.5396, 0.2135], ["O", 0.2869, 0.869, 0.1993], ["Si", 0.4675, 0.377, 0.1159], ["Si", 0.2856, 0.5586, 0.1274], ["O", 0.0575, 0.0227, 0.5593], ["Si", 0.2195, 0.6002, 0.6835], ["Si", 0.916, 0.4211, 0.9689], ["N", 0.7869, 0.4478, 0.0408], ["N", 0.9829, 0.4351, 0.6364], ["O", 0.5464, 0.4554, 0.6706], ["O", 0.2355, 0.425, 0.9359], ["O", 0.1511, 0.315, 0.7896], ["O", 0.4699, 0.7858, 0.2941], ["O", 0.7289, 0.8527, 0.9822], ["O", 0.4818, 0.3081, 0.9991], ["Si", 0.1913, 0.2459, 0.448], ["Si", 0.1699, 0.992, 0.4813], ["N", 0.2168, 0.8301, 0.989], ["O", 0.6983, 0.454, 0.3238], ["O", 0.8833, 0.8167, 0.3839], ["O", 0.8608, 0.1073, 0.5024], ["O", 0.8559, 0.3357, 0.4926], ["Si", 0.2811, 0.0452, 0.7591], ["O", 0.3787, 0.0841, 0.6606], ["Si", 0.2608, 0.3195, 0.8686], ["Si", 0.4777, 0.7479, 0.7904], ["O", 0.4307, 0.823, 0.6862], ["Si", 0.1199, 0.2389, 0.6892], ["N", 0.2428, 0.1187, 0.4637], ["Si", 0.9894, 0.526, 0.7415], ["O", 0.9418, 0.6439, 0.7002], ["O", 0.5719, 0.8092, 0.8586], ["N", 0.3592, 0.68, 0.1167], ["O", 0.6501, 0.2299, 0.3799], ["Si", 0.3553, 0.0648, 0.529], ["O", 0.7298, 0.0903, 0.6927], ["O", 0.6583, 0.7962, 0.421], ["Si", 0.1903, 0.8956, 0.1017], ["O", 0.5436, 0.6467, 0.7432], ["O", 0.5963, 0.2416, 0.8141], ["O", 0.6777, 0.8339, 0.2049], ["N", 0.1221, 0.5604, 0.7916], ["Ta", 0.5496, 0.1507, 0.1184], ["O", 0.0573, 0.2087, 0.4246], ["N", 0.5735, 0.476, 0.1246], ["Si", 0.675, 0.2128, 0.7057], ["O", 0.1773, 0.1245, 0.7278], ["O", 0.2432, 0.9188, 0.749], ["Si", 0.7606, 0.0342, 0.5735], ["O", 0.2348, 0.7301, 0.6548], ["O", 0.461, 0.1222, 0.4553], ["O", 0.65, 0.0447, 0.5005], ["Si", 0.6642, 0.5059, 0.0036], ["O", 0.6126, 0.6349, 0.2822], ["O", 0.2809, 0.3297, 0.3722], ["Si", 0.7797, 0.8108, 0.4788], ["O", 0.4788, 0.2702, 0.2014]]}, "run_times": ["r²SCAN and HSE06 on the channel's crystal in our DFT code (4 atoms): 11 s on 16 vCPUs (Intel Xeon).", "melt, quench and vibrations of the glass with PET-MAD, 6 runs (115 atoms): 1,166 to 3,035 s each on 4 vCPUs (AMD EPYC, Intel Xeon).", "r²SCAN relaxation of the glass in our DFT code, 6 runs (115 atoms): 168 to 322 s each on 16 vCPUs (Intel Xeon).", "levels of the glass in our DFT code, once with HSE06 and twice with dielectric-dependent PBE0, 6 runs (115 atoms): 246 to 887 s each on 16 vCPUs (Intel Xeon).", "melt and quench of the insulator on the channel with PET-MAD, 10 runs (299 atoms): 1,295 to 3,279 s each on 16 vCPUs (AMD EPYC).", "r²SCAN relaxation of the stack in our DFT code, 10 runs (389 atoms): 381 to 1,177 s each on 16 vCPUs (Intel Xeon)."]}